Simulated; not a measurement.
{"formula": "YMg30CoO32", "space_group": "P4/mmm", "property": "effective masses", "method": {"name": "r²SCAN+U without spin–orbit coupling or phonons, as the bare bands' conductivity masses, averaged over each edge's carriers at 300 K", "program": "The DFT code and BoltzTraP2 26.3.1"}, "notes": ["A carrier's mass is the harmonic mean over directions.", "The distance to the next band is the least at one k-point, among the states within 0.1 eV of the edge.", "A density-of-states mass is that of one band with both spins which would hold as many carriers.", "The moments are held in their order, which a real crystal may have lost at 300 K. Another order, even of nearly the same energy, can halve or double a heavy mass.", "Values are capped at 50 mₑ. A heavier mass is only rough, and the interpolation's noise can make it far too light.", "The calculated cell is nearly 32 copies of a smaller one. That folds the bands, so the next band can be the same one, brought from another wavevector.", "These masses can depend strongly on the U, and with the same U two codes differed by a quarter in one of our tests. Real carriers in such a crystal may hop as small polarons, which are left out.", "The remaining notes are on the crystal's structure and ground state.", "In our tests on oxides, the gap in r²SCAN with a U missed measured ones by 0.5 eV on average, and was about as often too wide as too narrow.", "r²SCAN+U can choose the wrong magnetic order, or give one to a crystal that really has none."], "caution": "Some of these results are doubtful; see the notes after them.", "structure": {"cell": {"a": 8.482, "c": 8.477}, "sites": [["Y", "1a", 0, 0, 0], ["Mg", "1b", 0, 0, 0.5], ["Mg", "1d", 0.5, 0.5, 0.5], ["Mg", "2e", 0, 0.5, 0.5], ["Mg", "2f", 0, 0.5, 0], ["Mg", "4j", 0.2597, 0.2597, 0], ["Mg", "4k", 0.2519, 0.2519, 0.5], ["Mg", "8s", 0.2575, 0, 0.2556], ["Mg", "8t", 0.2538, 0.5, 0.2484], ["Co", "1c", 0.5, 0.5, 0], ["O", "2g", 0, 0, 0.2597], ["O", "2h", 0.5, 0.5, 0.2626], ["O", "4i", 0, 0.5, 0.2533], ["O", "4l", 0.2583, 0, 0], ["O", "4m", 0.2505, 0, 0.5], ["O", "4n", 0.2385, 0.5, 0], ["O", "4o", 0.2483, 0.5, 0.5], ["O", "8r", 0.2495, 0.2495, 0.2495]], "relaxed_in": "r²SCAN+U (U = 2.3 eV on Co)", "starting_structure": "a calculated one from the Materials Project"}, "values": {"electron_mass_mₑ": 0.37, "electron_density_of_states_mass_mₑ": 0.3, "effective_density_of_conduction_states_at_300_K_per_cm3": 4e+18, "distance_to_the_next_conduction_band_of_its_spin_eV": 1.29, "distance_to_the_conduction_bottom_of_the_other_spin_eV": 0.02, "hole_mass_mₑ": "over 50", "hole_masses_by_direction_mₑ": {"in the ab plane": "over 50", "along c": "over 50"}, "hole_density_of_states_mass_mₑ": 24, "effective_density_of_valence_states_at_300_K_per_cm3": 3e+21, "distance_to_the_next_valence_band_of_its_spin_eV": 0.0, "distance_to_the_valence_top_of_the_other_spin_eV": 0.83}, "ground_state": {"method": "r²SCAN+U", "program": "dft", "energy_above_hull_meV_per_atom": 50, "magnetic_order": "ferromagnetic", "kind_of_order_is_decided_in_this_method": false}, "notes_on_the_results": {"notes": ["Holes: 510 mₑ in the ab plane and 490 along c, with a harmonic mean of 500. Their density-of-states mass, that of one band with both spins which would hold as many carriers as all their valleys do, is 24.5 mₑ. At the edge's own wavevector, the next band of its spin lies 0.01 eV lower. Among the states within 0.1 eV of the edge, that vertical distance falls to zero. The other spin's edge lies about 0.83 eV lower.", "The remaining notes are on the crystal's structure and ground state.", "The lowest calculated mixture of competing phases rests on the fitted energy of Co, with which that metal's compounds are usually off by 0.1 eV for each of its atoms, and seldom by over 0.3. Alloys and other metal-rich compounds of Co are left out in r²SCAN+U, and one of them might lower the mixture.", "The magnetic order is undecided, since the lowest states are too close to rank with confidence. The spins lie 8.5 Å or more apart and hardly couple, so they would be paramagnetic at all but the lowest temperatures."], "on_the_method": {"known_error": "We have no test on magnets or on bands as narrow as its holes', whose masses depend strongly on the functional and the U, and whose real carriers often hop as small polarons."}}, "run_times": {"this_property": ["r²SCAN+U single point with band energies, 5 runs (64 atoms, 128 k-points, spin-polarised): from 78 s (bands at 18 k-points) to 11 min (bands at 320 k-points) on 16 vCPUs (Intel Xeon), summing to 27 min.", "BoltzTraP2, band interpolation and Boltzmann transport (64 atoms, 5 bands, 93 irreducible k-points): 4 s on 4 vCPUs (AMD EPYC).", "Together these used 7.2 vCPU-hours."]}}